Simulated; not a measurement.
{"formula": "Sr2Pd5Sb2", "space_group": "P4/mmm", "property": "orbital make-up of the electronic states", "method": {"name": "r²SCAN, with Löwdin's projections of the states", "program": "our DFT code", "known_error": "In our tests on 61 crystals, our DFT code and VASP agreed within 0.05 eV on a centre and 1 point on a share nine times in ten, but another choice of orbitals often changes a share by 10 to 60% of itself, and typically moves a centre by 0.1 eV, or by 0.3 for an early metal's d and 0.7 for a metal's p."}, "notes": ["Our DFT code projects the states on free atoms' orbitals, made orthogonal by Löwdin's method, and our own script averages over energy, so counts and shares are approximate.", "A shell's centre is the mean energy of the middle 80% of its filled states, over all its element's atoms, and its marks are the means around their 10% and 90% points. Its count includes its share of the bonds, so a formally empty shell has one too.", "Energies are from the Fermi level, and states are counted down to −12 eV, or −17 for Sb 5s and Sb 5p. A shell may have gaps between its marks, so its centre is a mean and needn't be a level. Weight in a distant band can pull a mark far out, and the centre too.", "Densities of states are of both spins, and are converged to about 5%, except beside narrow peaks and in dips. Those at the Fermi level are averaged over about 0.1 eV, so beside a steep edge they take in its tail.", "The rest of the states lies in shells that aren't named, such as most elements' outer s, or in no orbital, as between the atoms. Most metals' empty p shells aren't projected on, so their neighbours' counts and shares take in part of that weight.", "The empty d shell of Sr is projected on for the shares, and not for the counts.", "The d shell of Sr is wide enough to take in part of the neighbours' states, so its weight at the Fermi level can be too high.", "These states are calculated without spin–orbit coupling, which would split Sb 5p."], "values": {"filled_shells": {"Pd 4d": {"electrons_per_atom": 9.5, "centre_eV": -2.76, "lower_mark_eV": -4.2, "upper_mark_eV": -1.5}, "Sb 5s": {"electrons_per_atom": 1.6, "centre_eV": -10.05, "lower_mark_eV": -11.1, "upper_mark_eV": -4.7}, "Sb 5p": {"electrons_per_atom": 3.7, "centre_eV": -3.5, "lower_mark_eV": -5.5, "upper_mark_eV": -0.6}}, "states_at_the_fermi_level_per_eV_per_atom": 0.4, "mean_states_per_eV_per_atom_in_ranges_from_the_fermi_level": {"−1.5 to 0 eV": 0.47, "−0.3 to 0 eV": 0.43, "0 to 0.3 eV": 0.33, "0 to 1.5 eV": 0.29}, "shares_at_the_fermi_level_percent": {"Pd 4d": 29, "Sb 5p": 26, "Sr 4d": 17, "Sb 5s": 3, "the rest": 25}, "states_at_the_fermi_level_per_eV_per_atom_of_its_element": {"Sr 4d": 0.3, "Pd 4d": 0.21, "Sb 5s": 0.06, "Sb 5p": 0.47}}, "structure": {"cell": {"a": 4.763, "c": 8.701}, "sites": [["Sr", "1a", 0, 0, 0], ["Sr", "1b", 0, 0, 0.5], ["Pd", "1c", 0.5, 0.5, 0], ["Pd", "4i", 0, 0.5, 0.2086], ["Sb", "2h", 0.5, 0.5, 0.3259]], "relaxed_in": "r²SCAN", "starting_structure": "a calculated one from the Alexandria database"}, "ground_state": {"method": "r²SCAN", "program": "our DFT code", "energy_above_hull_meV_per_atom": 100, "magnetic_order": "none"}, "notes_on_the_results": {"notes": ["Within 1.5 eV of the Fermi level the density of states, per eV and atom and averaged over about 0.1 eV, is highest (1.14) at the lower end of that range. Within 1.5 eV of the Fermi level it is lowest (0.25) at +0.45 eV."]}, "run_times": {"this_property": ["Our DFT code, r²SCAN single point with density of states, 2 runs (9 atoms, 256 k-points, 1,568-point k-mesh for the density of states): 12 to 24 s each on 16 vCPUs.", "Of these, the runs added for the analysis of the shells (methods run: r²SCAN) used 3.2 vCPU-minutes.", "Of these, the runs added for the analysis of the Fermi level (methods run: r²SCAN) used 6.4 vCPU-minutes.", "A calculation may also rest on runs that weren't added for it."]}}